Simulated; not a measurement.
{"formula": "ZnCo2Se4", "space_group": "Fd-3m", "property": "infrared spectrum", "method": {"name": "r²SCAN, from the harmonic vibrations at Γ and the Born charges", "program": "dft", "known_error": "In our tests of r²SCAN on 200 measured infrared and Raman lines of 41 crystals, half of the frequencies were within 1.6% and nine in ten within 7%, soft ones worst, but no intensity was compared with a measurement."}, "notes": ["By symmetry, the optical modes are A1g + Eg + 3T2g, seen in Raman spectra alone; 4T1u, seen in infrared spectra alone; and 2A2u + 2Eu + T1g + 2T2u, seen in neither.", "Only a few kinds of bond are examined in naming a mode's motion, so it may also stretch others.", "The lines are at their harmonic, transverse frequencies. Stability away from Γ wasn't calculated. Intensities are areas, averaged over directions and for a mole of the formula as it's written. A relative one has the largest as 100, and is null where symmetry forbids the line. Only the main shares of the kinetic energy are given."], "caution": "The crystal's structure or ground state is in some doubt; see the notes after the results.", "values": {"infrared_active_lines": 4, "strongest_line_cm-1": 206, "its_intensity_km_per_mol": 72.9, "total_intensity_km_per_mol": 185, "highest_polar_longitudinal_frequency_cm-1": 304, "lines": [{"frequency_cm-1": 108, "symmetry": "T2g", "relative_intensity": null, "raman_active": true, "kinetic_energy": "Zn 63%, Se 37%"}, {"frequency_cm-1": 115, "symmetry": "T2u", "relative_intensity": null, "raman_active": false, "kinetic_energy": "Se 73%, Co 27%"}, {"frequency_cm-1": 119, "symmetry": "T1u", "relative_intensity": 67, "raman_active": false, "kinetic_energy": "Zn 49%, Se 38%"}, {"frequency_cm-1": 156, "symmetry": "T1g", "relative_intensity": null, "raman_active": false, "kinetic_energy": "Se 100%"}, {"frequency_cm-1": 171, "symmetry": "Eg", "relative_intensity": null, "raman_active": true, "kinetic_energy": "Se 100%"}, {"frequency_cm-1": 190, "symmetry": "Eu", "relative_intensity": null, "raman_active": false, "kinetic_energy": "Se 87%"}, {"frequency_cm-1": 204, "symmetry": "T2g", "relative_intensity": null, "raman_active": true, "kinetic_energy": "Se 90%"}, {"frequency_cm-1": 206, "symmetry": "T1u", "relative_intensity": 100, "raman_active": false, "kinetic_energy": "Se 47%, Zn 36%, Co 17%", "motion": "stretches Zn–Se"}, {"frequency_cm-1": 232, "symmetry": "A2u", "relative_intensity": null, "raman_active": false, "kinetic_energy": "Se 99%"}, {"frequency_cm-1": 237, "symmetry": "T2g", "relative_intensity": null, "raman_active": true, "kinetic_energy": "Se 74%, Zn 26%", "motion": "stretches Zn–Se"}, {"frequency_cm-1": 251, "symmetry": "A1g", "relative_intensity": null, "raman_active": true, "kinetic_energy": "Se 100%"}, {"frequency_cm-1": 266, "symmetry": "Eu", "relative_intensity": null, "raman_active": false, "kinetic_energy": "Co 87%", "motion": "stretches Co–Se"}, {"frequency_cm-1": 273, "symmetry": "T2u", "relative_intensity": null, "raman_active": false, "kinetic_energy": "Co 73%, Se 27%", "motion": "stretches Co–Se"}, {"frequency_cm-1": 292, "symmetry": "T1u", "relative_intensity": 25, "raman_active": false, "kinetic_energy": "Co 76%, Se 24%", "motion": "stretches Co–Se"}, {"frequency_cm-1": 299, "symmetry": "A2u", "relative_intensity": null, "raman_active": false, "kinetic_energy": "Co 99%", "motion": "stretches Co–Se"}, {"frequency_cm-1": 303, "symmetry": "T1u", "relative_intensity": 62, "raman_active": false, "kinetic_energy": "Co 71%, Se 27%", "motion": "stretches Co–Se"}]}, "structure": {"origin_choice": 2, "cell": {"a": 10.116}, "sites": [["Zn", "8a", 0.125, 0.125, 0.125], ["Co", "16d", 0.5, 0.5, 0.5], ["Se", "32e", 0.2644, 0.2644, 0.2644]], "relaxed_in": "r²SCAN", "starting_structure": "a calculated one from the Alexandria database"}, "ground_state": {"method": "r²SCAN", "program": "dft", "energy_above_hull_meV_per_atom": 24, "magnetic_order": "none"}, "notes_on_the_results": {"notes": ["The Born charges, as means over directions and each element's atoms, are 1.59 for Zn, −0.01 for Co and −0.39 for Se. A line's dipole needn't follow from the mean Born charges, since their principal values run from −0.50 to 0.98 for Co. A flat surface's strongest phonon polariton, at which the permittivity is −1, lies at 208 cm⁻¹.", "The remaining notes are on the crystal's structure and ground state.", "In r²SCAN, a gap as narrow as this crystal's is often half the real one, or less."]}, "run_times": {"this_property": ["r²SCAN DFPT Γ-point phonons, permittivity and Born charges with their ground state (14 atoms, 5×5×5 k-mesh, further k-points of its own for the field's response): 80 s on 16 vCPUs (Intel Xeon)."]}}